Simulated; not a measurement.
{"formula": "YAu6Zn6", "space_group": "P6/mmm", "property": "optical response and colour of a metal", "method": {"name": "r²SCAN", "program": "dft", "known_error": "In our tests on 21 metals, its reflectance near 633 nm missed the measured one by 4 percentage points in the median, but by 19 to 28 in copper, TiN and AuAl₂, and in an earlier test by 38 in VN."}, "notes": ["The spectrum is that of independent particles, without local fields or spin–orbit coupling. The free electrons' damping isn't calculated, but taken as 0.1 eV. The transitions between bands are smeared by 0.1 eV, and their lifetimes, which would smooth peaks and dips, are left out.", "A reflectance is a flat surface's at normal incidence, and the colour is that of its mirror reflection in daylight. They and ε are means over polarisations. The film is free-standing and has that mean ε, and the sunlight is AM1.5G. The sphere is far smaller than the wavelength, and a value for a range is a mean over photon energy.", "r²SCAN puts the filled d bands of Au too high, so any transitions from them begin too low, in a true metal by some tenths of an eV.", "The lowest plasmon is taken as the first energy at which ε₁ rises through zero with an ε₂ under 2, or under 5 if that zero is sharp. The strongest peak of energy loss can lie far higher. Over 8 eV ε₁ often grazes zero, so the plasmon can be many eV wide, and another zero could have counted. Its energy hasn't been tested against measurement."], "structure": {"cell": {"a": 5.299, "c": 8.908}, "sites": [["Y", "1a", 0, 0, 0], ["Au", "2c", "1/3", "2/3", 0], ["Au", "2d", "1/3", "2/3", 0.5], ["Au", "2e", 0, 0, 0.3352], ["Zn", "6i", 0.5, 0, 0.2511]], "relaxed_in": "r²SCAN", "starting_structure": "a calculated one from the Alexandria database"}, "values": {"unscreened_plasma_energy_of_free_electrons_eV": 4.83, "least_unscreened_plasma_energy_over_polarisations_eV": 4.48, "polarisation_of_plasmon_and_onset": "along c", "lowest_plasmon_eV": 11.49, "interband_onset_eV": null, "reflectance_percent": {"450 nm": 63, "550 nm": 71, "633 nm": 74, "650 nm": 75}, "permittivity_at_633_nm": {"ε1": -17, "ε2": 21}, "interband_ε2": {"0.5 eV": 90, "0.75 eV": 80, "1 eV": 61, "1.25 eV": 57, "1.5 eV": 37, "2 eV": 20, "3 eV": 11, "5 eV": 5.4}, "plasmonic_quality_−ε1/ε2_at_633_nm": 0.79, "colour_CIELAB": {"L*": 87, "a*": 1, "b*": 6, "C*": 6}, "sunlight_absorbed_by_an_opaque_piece_percent": 28, "daylight_through_a_10_nm_film_percent": 21, "width_of_hyperbolic_range_eV": 0.0, "absorption_of_a_small_sphere_in_water_um2_per_um3": {"400 to 700 nm": 15, "700 to 1350 nm": 2.6}, "mean_interband_ε2_from_800_to_2500_nm": 66}, "ground_state": {"method": "r²SCAN", "program": "dft", "energy_above_hull_meV_per_atom": 0, "magnetic_order": "none"}, "notes_on_the_results": {"notes": ["The free electrons' plasma energy is 4.83 eV (4.5 across c and 5.5 along c). The plasmon is given for light polarised along c, where the crystal conducts best. That polarisation's ε₁ first rises through zero at 7.82 eV, but with an ε₂ of 2.8 that is too damped to count as a plasmon. With such a loss a zero counts only if its width is under a fifth of its energy, and this one's width is 3.08 eV. The lowest zero that is sharp, or has little loss, is the plasmon at 11.49 eV.", "Up to 8 eV, the mean ε₂ of the transitions between bands has a local peak of 95 at 0.6 eV. For light polarised along c, the ε₂ of the transitions between bands is already over 1 at 0.3 eV, the lowest energy that is looked at, so no onset is given. A clear window, in which it stays under 1 just above the plasmon, is looked for only where the plasmon lies under 5 eV.", "At 633 nm, by axis, ε is −15 + 27i across c and −20 + 11i along c. Depending on the polarisation, it reflects 70% across c and 82% along c, a contrast of 12 points.", "The absorption of a small sphere of it in water has no strong, clear peak between 0.5 and 5 eV, but rises to 95 μm² per μm³ by 5 eV. The sphere's plasmon needs ε₁ near −3.5 and a small ε₂.", "From 0.86 eV to 1.15 eV, ε₁ is negative for one polarisation and positive for another, and that is the widest of several such stretches. But to count as hyperbolic it has to be larger in size than ε₂ in both, and no such range is 0.05 eV wide. Within that stretch it comes nearest at 1.04 eV, where ε is 3.7 + 62i across c and −47 + 65i along c."]}, "run_times": {"this_property": ["r²SCAN single point with independent-particle optics (13 atoms, 320 k-points, 169 bands, k·p interpolation between the k-points): 81 s on 4 vCPUs (AMD EPYC)."]}}